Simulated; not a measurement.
{"formula": "K2Hg(CN)4", "space_group": "Fd-3m", "property": "relaxed structure and ground state", "method": {"name": "PBEsol", "program": "dft", "in_general": "The crystal is relaxed with density functional theory in a plane-wave PAW code, using PBEsol, a GGA functional, with spin. DFT starts from a learned potential's guess (PET-MAD or PET-OMat) where that lies near the starting structure, and from the starting structure too where the guess goes far. A few collinear magnetic orders are tried wherever a moment survives, and the relaxation keeps the starting symmetry unless such an order lowers it. All this is at 0 K, for perfectly ordered crystals, without zero-point energy, spin–orbit coupling, a Hubbard U or long-range dispersion forces."}, "values": {"volume_Å3_per_atom": 23.7, "density_g_per_cm3": 2.44, "formation_energy_eV_per_atom": 0.081, "band_gap_eV": 5.82, "least_direct_gap_eV": 5.89, "magnetic_order": "none"}, "structure": {"origin_choice": 2, "cell": {"a": 12.776}, "sites": [["K", "16c", 0, 0, 0], ["Hg", "8b", 0.375, 0.375, 0.375], ["C", "32e", 0.2774, 0.2774, 0.2774], ["N", "32e", 0.2247, 0.2247, 0.2247]], "relaxed_in": "PBEsol", "starting_structure": "a calculated one from the Materials Project", "before_relaxation": {"space_group": "Fd-3m", "origin_choice": 2, "cell": {"a": 13.026}, "sites": [["K", "16c", 0, 0, 0], ["Hg", "8b", 0.375, 0.375, 0.375], ["C", "32e", 0.2771, 0.2771, 0.2771], ["N", "32e", 0.2251, 0.2251, 0.2251]]}}, "notes_on_the_results": {"notes": ["Relaxed K₂Hg(CN)₄: space group Fd-3m, 22 atoms in the primitive cell, 23.70 Å³ per atom, 2.44 g/cm³", "Neighbours: K has 6 N at 2.91 Å [KN₆ octahedron, angles 77 to 103°]. Hg has 4 C at 2.16 Å [HgC₄ tetrahedron]. C has 1 N at 1.17 Å and 1 Hg at 2.16 Å (N–C–Hg 180°). N has 1 C at 1.17 Å and 3 K at 2.91 Å.", "Formation energy: 0.081 eV per atom, from bcc K (space group Im-3m), solid Hg (space group R-3m), graphite (space group P6_3/mmc) and N₂ molecules.", "Magnetism: no moments survive from a start with parallel spins.", "Band gap (PBEsol): 5.82 eV, indirect, from X to Γ. The least direct gap is 5.89 eV, at X."]}, "run_times": {"this_calculation": ["The learned potential PET-MAD, first guess at the structure, which DFT may not use (22 atoms): 12 s on 4 vCPUs (Intel Xeon).", "PBEsol single point, 2 runs (22 atoms): 7 s (4×4×4 k-mesh) and 9 s (16 k-points, spin-polarised) on 4 vCPUs (AMD EPYC).", "PBEsol relaxation (22 atoms, 16 k-points, 4 steps): 10 s on 4 vCPUs (AMD EPYC).", "PBEsol single point with band energies, 3 runs (22 atoms, 16 k-points): from 7 s (bands at 11 k-points) to 11 s (bands at 22 k-points) on 4 vCPUs (AMD EPYC), summing to 26 s.", "Together these used 4.3 vCPU-minutes."]}}